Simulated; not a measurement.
{"formula": "ZrCuIn", "space_group": "P6_3mc", "property": "electric field gradients and quadrupole couplings", "method": {"name": "r²SCAN", "program": "dft", "known_error": "In our tests on 74 crystals, 83 quadrupole couplings of various elements lay typically 10% from the measured ones, and within 25% four times in five, though small ones can be far off."}, "notes": ["The gradients are for atoms at rest. Vzz is the tensor's principal value of largest size. A coupling is the size of eQVzz/h, for the isotope's tabulated quadrupole moment Q (Stone, IAEA, INDC(NDS)-0833, 2021).", "Spin–orbit coupling is left out, which can move the gradients at and beside In. In our tests it moved some heavy elements' by next to nothing, and Bi's in Bi₂Se₃ by over half."], "caution": "Some of these results are doubtful; see the notes after them.", "values": {"sites": {"Zr": {"Vzz_1e21_V_per_m2": -8.17, "asymmetry": 0.0, "isotope": "91Zr", "quadrupole_coupling_size_MHz": 34.8, "highest_NQR_line_MHz": 10.4}, "Cu": {"Vzz_1e21_V_per_m2": 0.16, "asymmetry": 0.0, "Vzz_axis": "along c (towards a neighbouring In)", "isotope": "63Cu", "quadrupole_coupling_size_MHz": 0.871, "highest_NQR_line_MHz": 0.436}, "In": {"Vzz_1e21_V_per_m2": 8.69, "asymmetry": 0.0, "isotope": "115In", "quadrupole_coupling_size_MHz": 162, "highest_NQR_line_MHz": 27.0}}}, "structure": {"cell": {"a": 4.411, "c": 6.769}, "sites": [["Zr", "2a", 0, 0, 0], ["Cu", "2b", "1/3", "2/3", 0.173], ["In", "2b", "1/3", "2/3", 0.764]], "relaxed_in": "r²SCAN", "starting_structure": "a calculated one from the Alexandria database"}, "ground_state": {"method": "r²SCAN", "program": "dft", "energy_above_hull_meV_per_atom": 21, "magnetic_order": "none"}, "notes_on_the_results": {"notes": ["At Cu, a coarser mesh of k-points changes the gradient by 12%.", "By Löwdin's projections, Cu's d orbitals hold 9.67 electrons, and dxy + dx²−y² − (dxz + dyz)/2 − dz² is −0.04, with z along the axis of Vzz. These counts move charge from anions to cations, so they compare only between sites with like neighbours, and to about 0.03 electron. A positive imbalance makes Vzz more positive, but uneven p orbitals, which aren't counted, often outweigh it.", "At Zr and In, a coarser mesh of k-points may change the gradient by up to a quarter, or by 0.04 × 10²¹ V/m² where it is small.", "The remaining notes are on the crystal's structure and ground state.", "Another structure of this formula, one built by analogy with a form of ZrAuIn, in space group F-43m, lies 15 meV per atom below the crystal."]}, "run_times": {"this_property": ["r²SCAN single point with electric field gradients (6 atoms, 4,332 k-points): 13 s on 16 vCPUs (AMD EPYC).", "r²SCAN single point with electric field gradients (6 atoms, 2,250 k-points): 36 s on 4 vCPUs (AMD EPYC).", "r²SCAN single point (6 atoms, 968 k-points): 22 s on 4 vCPUs (AMD EPYC).", "Together these used 7.3 vCPU-minutes."]}}